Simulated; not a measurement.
{"what": "Modifying a surface, as before an etch: added HCl, on bare tetragonal SrTiO₃(001), SrO-ended", "coverage": "12 HCl molecules in the cell, which is 9.9 per nm², or 3 for each (1×1) cell of the unreconstructed face (a tetragonal cell, with twice the cubic one's area)", "series": "The coverage changes, through 1, 3, 6, 9, 12 and 18 in the cell.", "method": "Plane-wave PAW DFT in our DFT code, with a smooth cutoff centred on 570 eV, a Γ-centred 2×2 mesh, a dipole correction, and Gaussian smearing of 0.02 eV, extrapolated to zero. Slabs and gases were relaxed in r²SCAN+rVV10. RPBE, rev-vdW-DF2 and HSE06 are single points on the r²SCAN+rVV10 structures and lattice, and of those only rev-vdW-DF2 has dispersion. The cell keeps the untreated lattice, so a modified layer can be strained. Energies have no zero-point, thermal or spin–orbit terms, and none is a barrier. Each slab's energy had a search for lower electronic states, spin-polarised ones included (a lighter one in HSE06). Each gas is the lowest of a few shapes, in each functional's own lowest spin, which needn't be the measured ground state.", "starting_surface": "Sr₂₄Ti₁₆O₅₆, over 121.1 Å². The slab was cut from the bulk crystal, with 5 planes, of which the lowest 2 are held. Its back is bare and relaxed. This slab is the plain cut of the crystal's low-temperature form, and leaves out any reconstruction of the real face.", "search": "Basin hopping with short anneals, on the learned potentials PET-MAD-XS and PET-MAD-S (1.6), which have no spin, tried 19,405 structures, with the added atoms on the surface, in its bonds and beneath it. From the lowest, 200 more were tried on another learned potential. The lowest structures at a neighbouring coverage (after a further search) and with other added elements were also tried here, first on a learned potential. The surface's own atoms could move, but none was added or lost. A structure didn't count if a molecule had come off (but for a hydride that hydrogen bonds hold), if two like added atoms had bonded, if one lay among the held atoms, or if it stood over 6 Å above the starting top. DFT calculated 20 of them and relaxed 16, with PET-MAD-S choosing the optimiser's steps. The lowest in this cell needn't be the real surface's form, nor one that it can reach.", "known_errors": "This surface's values haven't been checked against measurements. On elemental metals, r²SCAN+rVV10 overbound 14 measured adatoms by a mean 12% of their bonds (0.41 eV), and RPBE erred by 5%. Against nine measured enthalpies of reactions among main-group gases, the bare electronic energies were off by a mean 2% (0.16 eV) in r²SCAN+rVV10, 8% in RPBE, 5% in rev-vdW-DF2 and 2% in HSE06. Against four of tungsten's fluorides, which also lack spin–orbit coupling, r²SCAN+rVV10 overbound by a mean 7% (0.9 eV). Removal energies haven't been checked against measurements, and aren't etch rates. They can jump by several eV between coverages, with how well the hole heals. Of about 1,600 whose remaining atoms another calculation also reached, a fifth were over 10% lower with the rest in its lowest known form. RPBE's removal energies can be far below the others'. In one test each on Si, TiN and HfO₂, relaxing the slabs in RPBE at its own volume raised them by 1, 5 and 19% (up to 0.65 eV), which closed under a fifth of that difference. A second search, twice as hard and from another seed, ended over 0.05 eV a cell above or below the first in 3 of 78 plain overlayers, and in 33 of 76 rebuilt layers. Those 33 differed by a median 3% of the mean reaction energy (0.04 eV), and four by over 10%. On the same structures and one k-point, VASP differed from our DFT code by a mean 0.7% in both 173 reaction energies (0.01 eV) and 100 removal energies (0.03 eV). Lower structures can still have been missed. A rebuilt layer's shift of levels depends on the structure that its search ended in, which all the methods share. In 76 such layers a second search moved it by a mean 22% (0.24 eV) in r²SCAN+rVV10, and by up to 2 eV, with a change of sign. It moved 78 plain overlayers' shifts by a mean 4%, and seven of those by 0.05 to 0.5 eV.", "lowest_structure_in_r²SCAN+rVV10": "Back bonds broken in the cell: 33. Added atoms that lie beneath a neighbour, other than H on N, O or a halogen: 8. Atoms other than H, N, O, S and halogens that lie over 1.2 Å from the starting places that they best match: 4 Sr (up to 4.3 Å; 4 lifted by over 1.5 Å, and at most 3.8). Still whole: 0 of the 12 HCl.", "reaction_energies_eV (negative is downhill)": [{"reaction": "HCl(g) → HCl(surface, split or whole)", "mean_from_the_starting_surface": {"r²SCAN+rVV10": -1.77, "RPBE": -1.43, "rev-vdW-DF2": -1.61, "HSE06": -1.64}, "methods_on_its_sign": "they agree", "mean_from_9_to_12_in_the_cell": {"r²SCAN+rVV10": -1.23, "RPBE": -0.91, "rev-vdW-DF2": -1.09, "HSE06": -1.06}}], "taking_off_an_atom": {"about": "The energy to take one atom of the surface into the gas, alone or with ligands from within 5 Å. PET-MAD-S ranked up to 12 unlike atoms that have enough within that reach, mostly with only their own and the nearest others, and DFT relaxed what the easiest of those left behind. That had no further search, so each value is an upper bound on its reaction's energy in this cell. A lone atom was taken from a modified site. Bonds and moves are net changes, since a like atom can drop into the hole. Only these products were tried.", "from_this_surface": [{"leaves_as": "SrCl₂(g)", "its_unpaired_electrons_in_r²SCAN+rVV10": 0, "energy_eV": {"r²SCAN+rVV10": 3.43, "RPBE": 2.7, "rev-vdW-DF2": 3.28, "HSE06": 3.0}, "methods_on_the_sign": "they agree", "bonds_cut": {"Sr–Cl": 5}, "net_bonds_gained_by_the_rest": {"Sr–Cl": 1}, "its_ligands": "It had 2 of its 2 ligands already.", "atoms_tried": 8, "largest_move_of_the_rest_Å": 1.8}, {"leaves_as": "H₂O(g)", "its_unpaired_electrons_in_r²SCAN+rVV10": 0, "energy_eV": {"r²SCAN+rVV10": 1.45, "RPBE": 0.83, "rev-vdW-DF2": 1.3, "HSE06": 1.08}, "methods_on_the_sign": "they agree", "bonds_cut": {"Ti–O": 1, "Sr–O": 2, "O–H": 1}, "net_bonds_gained_by_the_rest": {"Ti–Cl": 1, "Sr–O": 1}, "its_ligands": "It had 1 of its 2 ligands, and took 1 from other atoms.", "atoms_tried": 8, "largest_move_of_the_rest_Å": 2.55}]}, "the_modified_layer": {"about": "All in r²SCAN+rVV10, as means over each group. For the surface's own atoms, two numbers are the values before and after the modification. Bonds are judged by distance. A back bond joins two of the starting surface's atoms, other than H and terminal groups, and counts as broken once it's 25% longer or another atom has gone into it. ICOHP (more negative for a stronger covalent bond, and not a bond energy) and the bond order ICOBI come from our DFT code's own, still provisional projection, and compare only between bonds of the same elements. Bader's charges are left out where their basins are in doubt. Löwdin's depend on the projection, and show only trends. An H on an anion can lie near enough to Sr to count as bonded to it, here and in the removals, which is only a contact.", "added_atoms": [{"atoms": "7 Cl, bonded to 3 Sr, with at least one of those over 0.6 Å above it", "height_over_those_Å": 0.26, "Bader_charge_e": -0.82, "Löwdin_charge_e": -0.72, "Cl–Sr": {"length_Å": 3.027, "range_Å": [2.84, 3.37], "ICOHP_eV": -0.85, "ICOBI": 0.12}}, {"atoms": "4 Cl, bonded to 2 Sr", "height_over_those_Å": 1.49, "Bader_charge_e": -0.8, "Löwdin_charge_e": -0.75, "Cl–Sr": {"length_Å": 2.756, "ICOHP_eV": -1.32, "ICOBI": 0.2}}, {"atoms": "1 Cl, bonded to 2 Sr, with at least one of those over 0.6 Å above it", "height_over_those_Å": -2.07, "Bader_charge_e": -0.82, "Löwdin_charge_e": -0.7, "Cl–Sr": {"length_Å": 3.022, "range_Å": [2.98, 3.07], "ICOHP_eV": -0.77, "ICOBI": 0.11}}, {"atoms": "12 H, bonded to 1 O", "height_over_those_Å": 0.54, "Bader_charge_e": 0.58, "Löwdin_charge_e": 0.38, "H–O": {"length_Å": 0.97, "ICOHP_eV": -9.42, "ICOBI": 0.78}}], "lowest_and_highest_added_atom_over_the_starting_top_Å": [-1.09, 5.11], "mean_distance_to_the_nearest_like_added_atom_Å": {"H": 2.71, "Cl": 3.78}, "the_surface's_atoms": [{"atoms": "12 O, bonded to 1 H of the added atoms", "rise_Å": 0.07, "Bader_charge_e": [-1.37, -1.29], "change_of_Löwdin_charge_e": 0.18, "back_bonds_an_atom": {"before": 4.1, "kept": 2.8, "broken": 1.2, "new": {"Sr": 0.3}}, "kept_back_bonds": {"to": "Sr, Ti", "length_Å": [2.359, 2.383], "ICOHP_eV": [-2.69, -2.0], "ICOBI": [0.407, 0.268]}}, {"atoms": "1 Sr, bonded to 2 Cl of the added atoms", "rise_Å": 0.69, "Bader_charge_e": [1.61, 1.68], "change_of_Löwdin_charge_e": -0.04, "back_bonds_an_atom": {"before": 7.0, "kept": 6.0, "broken": 1.0, "new": {"O": 1.0}}, "kept_back_bonds": {"to": "O", "length_Å": [2.682, 2.839], "ICOHP_eV": [-0.66, -0.51], "ICOBI": [0.095, 0.06]}}, {"atoms": "3 Sr, bonded to 3 Cl of the added atoms", "rise_Å": 0.73, "Bader_charge_e": [1.61, 1.67], "change_of_Löwdin_charge_e": -0.04, "back_bonds_an_atom": {"before": 7.0, "kept": 4.7, "broken": 2.3, "new": {"O": 1.0}}, "kept_back_bonds": {"to": "O", "length_Å": [2.699, 2.718], "ICOHP_eV": [-0.69, -0.64], "ICOBI": [0.101, 0.076]}}, {"atoms": "4 lifted Sr, bonded to 5 Cl of the added atoms", "rise_Å": 3.78, "Bader_charge_e": [1.61, 1.63], "change_of_Löwdin_charge_e": -0.05, "back_bonds_an_atom": {"before": 6.2, "kept": 0.0, "broken": 6.2}}], "broken_back_bonds_in_the_cell": 33}, "levels_eV": {"about": "The edges are the highest filled and lowest empty levels on the mesh, from the vacuum over the top face. The whole slab's are often states of its untreated back, so the upper half's take only levels with a third or more of their weight above about the starting slab's middle, and can jump by 1 eV or more as a level crosses that share. They are a thin slab's, which may be surface states, and aren't the bulk's ionisation energy or electron affinity.", "edges": {"r²SCAN+rVV10": {"before": {"whole_slab": [-4.13, -1.73], "upper_half": [-4.13, -1.73]}, "after": {"whole_slab": [-8.21, -6.08], "upper_half": [-8.21, -5.33]}}, "HSE06": {"before": {"whole_slab": [-4.77, -1.25], "upper_half": [-4.77, -1.25]}, "after": {"whole_slab": [-8.82, -5.71], "upper_half": [-8.82, -4.92]}}}, "rise_of_the_vacuum_level_over_the_held_atoms'_potential": {"r²SCAN+rVV10": 4.39, "RPBE": 4.3, "rev-vdW-DF2": 4.14, "HSE06": 4.5}}, "other_structures": {"others_that_r²SCAN+rVV10_relaxed_to_within_0.01_to_0.2_eV_a_cell": 6, "some_with_other_sites_or_bonds (which needn't be the next lowest)": [{"r²SCAN+rVV10_energy_above_this_one_eV_a_cell": 0.04, "added_atoms": "12 H bonded to 1 O; 5 Cl bonded to 2 Sr; 3 Cl bonded to 2 Sr, with at least one of those over 0.6 Å above it; 2 Cl bonded to 3 Sr and 1 Ti, with at least one of those over 0.6 Å above it; 1 Cl bonded to 3 Sr; 1 Cl bonded to 3 Sr, with at least one of those over 0.6 Å above it. Broken bonds of the surface's own: 29. New ones: 2."}, {"r²SCAN+rVV10_energy_above_this_one_eV_a_cell": 0.12, "added_atoms": "12 H bonded to 1 O; 4 Cl bonded to 3 Sr, with at least one of those over 0.6 Å above it; 3 Cl bonded to 2 Sr; 2 Cl bonded to 3 Sr; 1 Cl bonded to 2 Sr and 1 Ti, with at least one of those over 0.6 Å above it; 1 Cl bonded to 2 Sr, with at least one of those over 0.6 Å above it; 1 Cl bonded to 4 Sr, with at least one of those over 0.6 Å above it. Broken bonds of the surface's own: 33. New ones: 1."}]}, "structure": {"about": "Relaxed in r²SCAN+rVV10, in Cartesian Å, and without its 40 deepest atoms.", "cell": [[11.005, 0.0, 0.0], [0.0, 11.005, 0.0], [0.0, 0.0, 27.0]], "added": ["Cl 7.40 5.58 14.94", "Cl 0.16 7.32 14.93", "Cl 5.54 1.84 14.90", "Cl 1.80 0.10 14.89", "Cl 7.03 9.41 12.62", "Cl 4.03 6.99 12.61", "Cl 1.45 4.00 12.61", "Cl 9.46 1.53 12.60", "Cl 10.83 8.47 11.39", "Cl 5.25 2.96 11.37", "Cl 8.47 5.26 11.36", "Cl 2.96 10.78 11.35", "H 5.48 0.52 10.40", "H 0.59 0.02 10.38", "H 6.07 5.40 10.37", "H 0.05 6.18 10.35", "H 2.10 8.26 10.29", "H 7.47 2.67 10.24", "H 8.26 7.47 10.24", "H 2.65 1.97 10.21", "H 3.33 10.42 8.80", "H 4.82 2.17 8.79", "H 8.84 4.91 8.76", "H 0.50 8.93 8.75"], "others": ["Sr 1.95 8.77 13.44", "Sr 8.85 7.36 13.43", "Sr 7.38 3.28 13.43", "Sr 3.23 1.92 13.39", "Sr 3.02 5.22 10.40", "Sr 8.52 10.71 10.40", "Sr 5.34 8.41 10.32", "Sr 10.71 3.03 10.31", "O 10.90 0.44 9.86", "O 5.94 10.89 9.83", "O 5.42 5.87 9.82", "O 2.29 2.78 9.82", "O 0.45 5.48 9.80", "O 2.82 7.82 9.80", "O 7.88 8.25 9.80", "O 8.24 2.30 9.78", "O 9.39 4.36 8.18", "O 1.07 9.41 8.13", "O 4.34 1.64 8.13", "O 3.82 9.92 8.12", "O 9.38 9.81 7.97", "O 3.85 4.32 7.97", "O 6.72 3.97 7.90", "Ti 0.02 0.22 7.90", "Ti 8.36 8.26 7.90", "Ti 2.65 2.91 7.89", "Ti 5.66 5.52 7.89", "O 9.77 7.02 7.89", "Ti 0.09 5.62 7.87", "Ti 5.66 10.95 7.86", "Ti 2.81 8.09 7.85", "Ti 8.13 2.66 7.85", "O 6.64 9.46 7.77", "O 9.77 1.60 7.76", "O 1.12 3.98 7.76", "O 4.28 7.09 7.75", "O 1.52 1.20 7.68", "O 6.99 6.72 7.66", "O 1.50 6.77 7.58", "O 6.99 1.23 7.58", "Sr 5.46 2.76 5.97", "O 5.32 10.98 5.96", "Sr 0.01 8.30 5.96", "O 2.76 8.44 5.95", "Sr 8.29 5.49 5.94", "Sr 8.35 10.94 5.93", "O 2.81 2.75 5.93", "O 10.98 10.92 5.93", "O 10.89 5.45 5.93", "O 8.31 2.87 5.93", "Sr 2.83 5.45 5.92", "O 5.44 5.43 5.91", "O 8.30 8.30 5.91", "Sr 5.57 8.20 5.90", "Sr 2.76 0.01 5.90", "Sr 11.00 2.77 5.89"]}, "run_times": ["r²SCAN+rVV10 relaxation of the starting surface in our DFT code, with other functionals' single points (96 atoms): 449 s on 16 vCPUs (AMD EPYC).", "r²SCAN+rVV10 relaxations of a gas in our DFT code, with other functionals' single points, 3 runs (2 to 3 atoms): 291 to 800 s each on 8 vCPUs (AMD EPYC).", "relaxations with the treatment undone, on the learned potential PET-MAD-S (1.6): 135 s on 16 vCPUs (AMD EPYC 9755).", "HSE06 single points in our DFT code, from r²SCAN+rVV10's states (96 atoms): 1,074 s on 32 vCPUs (Intel Xeon).", "basin hopping on the learned potentials PET-MAD-XS and PET-MAD-S (1.6), 4 runs (120 atoms): 2,261 to 4,177 s each on 16 vCPUs (AMD EPYC, Intel Xeon).", "random changes to structures, with no calculation: 12 s on 4 vCPUs (Intel Xeon).", "relaxations with a learned potential, and not DFT, 6 runs (120 atoms): 2 to 41 s each on one shared H100.", "r²SCAN+rVV10 relaxations of a coverage's candidates in our DFT code, with other functionals' single points, 2 runs (120 atoms): 1,196 to 7,248 s each on 16 vCPUs (AMD EPYC 9755, Intel Xeon).", "r²SCAN+rVV10 relaxations of the surfaces that products leave behind, in our DFT code, with other functionals' single points (117 atoms): 3,092 s on 16 vCPUs (Intel Xeon).", "HSE06 single points in our DFT code, from r²SCAN+rVV10's states (120 atoms): 146 s on one H100."]}